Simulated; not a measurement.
{"formula": "La3MoO7", "space_group": "Cmcm", "property": "electronic permittivity and Born charges", "method": {"name": "HSE06 perturbation theory, with the ions held, on the structure from r²SCAN+U (U = 2.7 eV on Mo), in its magnetic order", "program": "dft", "known_error": "In our tests of HSE06 on 15 magnetic insulators, beside four in which it gave no value or didn't finish, the electronic permittivity was typically 6% from the measured one, and no crystal's mean error was much over 10%, except in two compounds of Eu, whose values were 20 and 51% too high, but no tested crystal had a moment on a 4d or 5d metal."}, "notes": ["The indices and the reflectance, at normal incidence, hold well below the gap and above the vibrations, and the polarisability is by Clausius and Mossotti's relation. A single permittivity is a mean over directions, and the single index and the reflectance follow from the mean electronic permittivity. The principal indices are listed lowest first, and the birefringence is their spread.", "Tensors have x along a and y in the plane of a and b, and a Born tensor is that of the atom at its site's listed position, with a row for each direction of the field. An element's sites are numbered in the structure's order.", "The remaining notes are on the crystal's structure and ground state.", "The gap in r²SCAN+U may be too narrow, but a U on Mo or W can also open a gap in a crystal that is really a metal.", "r²SCAN+U can choose the wrong magnetic order, or give one to a crystal that really has none.", "A U can give moments to a compound with one d electron that really has none, as it does the metal SrVO₃, and VO₂, whose ions really pair."], "caution": "Some of these results are doubtful; see the notes after them.", "values": {"electronic_permittivity": 4.61, "refractive_index": 2.15, "principal_refractive_indices": [2.136, 2.151, 2.153], "birefringence": 0.017, "reflectance_below_the_gap": 0.133, "electronic_polarisability_Å3_per_formula_unit": 21.6, "electronic_permittivity_tensor": [[4.63, 0, 0], [0, 4.64, 0], [0, 0, 4.56]], "born_charges_e": [{"site": "La1", "mean": 4.13, "tensor": [[4.22, 0, 0], [0, 3.49, 0.02], [0, -0.02, 4.69]]}, {"site": "La2", "mean": 4.29, "tensor": [[4.15, -0.18, 0], [0.23, 4.88, 0], [0, 0, 3.86]]}, {"site": "Mo", "mean": 7.11, "tensor": [[7.62, 0, 0], [0, 7.01, -0.43], [0, -1.37, 6.71]]}, {"site": "O1", "mean": -2.85, "tensor": [[-2.96, 0, 0], [0, -3.01, 0], [0, 0, -2.57]]}, {"site": "O2", "mean": -2.83, "tensor": [[-1.61, 0, 0], [0, -1.8, 0], [0, 0, -5.07]]}, {"site": "O3", "mean": -2.79, "tensor": [[-3.16, 0, 0], [0, -2.57, 0], [0, 0, -2.64]]}, {"site": "O4", "mean": -2.84, "tensor": [[-3.1, 1.37, -0.22], [1.35, -3.22, 0.21], [-0.32, 0.29, -2.21]]}]}, "structure": {"cell": {"a": 7.719, "b": 10.992, "c": 7.814}, "sites": [["La", "4a", 0, 0, 0], ["La", "8g", 0.2332, 0.2674, 0.25], ["Mo", "4b", 0, 0.5, 0], ["O", "4c", 0, 0.133, 0.25], ["O", "4c", 0, 0.4411, 0.25], ["O", "4c", 0, 0.871, 0.25], ["O", "16h", 0.189, 0.3812, 0.527]], "relaxed_in": "r²SCAN+U (U = 2.7 eV on Mo)", "starting_structure": "a calculated one from the Alexandria database"}, "ground_state": {"method": "r²SCAN+U", "program": "dft", "energy_above_hull_meV_per_atom": 19, "magnetic_order": "antiferromagnetic"}, "notes_on_the_results": {"notes": ["Where the gap without exact exchange is narrow or closed, as it is here, HSE06's electronic permittivity can be far off.", "The structure's stability wasn't tested in HSE06. In r²SCAN+U a vibration at Γ is imaginary, at 221i cm⁻¹.", "The remaining notes are on the crystal's structure and ground state.", "The crystal lies 19 meV per atom above another structure of this formula, one from the Materials Project in space group P2_12_12_1."]}, "run_times": {"this_property": ["HSE06 single point (44 atoms, 18 k-points, spin-polarised): 29 min on 16 vCPUs (AMD EPYC).", "HSE06 DFPT permittivity and Born charges with their ground state (44 atoms, 18 k-points, spin-polarised): 7.8 h on 32 vCPUs (AMD EPYC).", "Together these used 258 vCPU-hours."]}}